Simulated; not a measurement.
{"formula": "Ti4Pd5Al", "space_group": "Pmmm", "property": "relaxed structure and formation energy", "method": {"name": "r²SCAN", "program": "dft", "known_error": "On alloys and other crystals with few anions or none in our tests, it missed measured formation enthalpies by 0.05 eV per atom and volumes by 1.5% on average. Its competing phases and elements may have used any of our builds. Put on one zero, their energies agreed within 0.13 meV per atom in nine of ten, but about one magnetic run in fifty ended in another state."}, "notes": ["A learned potential took the relaxation's first steps, and DFT finished it. No distortion of lower symmetry was looked for, except any that an order of spins or orbitals brings, so the crystal may be unstable against one.", "The hull is built from a list of measured and predicted phases of these elements, in the same method. Most of those were relaxed by a learned potential and then loosely by DFT, which in a few left the potential's cell as it was.", "In our tests the cohesive energies of 22 transition metals missed by 0.4 eV per atom on average, and a compound carries its elements' errors in proportion.", "The states at the Fermi level are averaged over about 0.1 eV.", "A label such as Ti1 counts that element's sites, in the structure's order.", "The formation energy is relative to ω-Ti (lower in r²SCAN than its usual form), fcc Pd (ferromagnetic in r²SCAN, unlike the real metal; the moments lower that metal by about 10 meV per Pd atom) and fcc Al.", "Our list of phases has no other structure of this formula, so none was compared.", "r²SCAN can give a metal moments that are too large, or that the real one lacks, and can choose the wrong order."], "structure": {"cell": {"a": 2.848, "b": 3.793, "c": 14.119}, "sites": [["Ti", "2q", 0, 0, 0.101], ["Ti", "2q", 0, 0, 0.2976], ["Pd", "1f", 0.5, 0.5, 0], ["Pd", "2t", 0.5, 0.5, 0.2011], ["Pd", "2t", 0.5, 0.5, 0.4025], ["Al", "1c", 0, 0, 0.5]], "relaxed_in": "r²SCAN", "before_relaxation": {"source": "a calculated one from the Alexandria database", "space_group": "P4/mmm", "cell": {"a": 3.311, "c": 14.343}, "sites": [["Ti", "2g", 0, 0, 0.0975], ["Ti", "2g", 0, 0, 0.2974], ["Pd", "1c", 0.5, 0.5, 0], ["Pd", "2h", 0.5, 0.5, 0.2024], ["Pd", "2h", 0.5, 0.5, 0.4017], ["Al", "1b", 0, 0, 0.5]]}}, "values": {"formation_energy_eV_per_atom": -0.599, "energy_above_hull_meV_per_atom": 43, "cohesive_energy_eV_per_atom": 4.88, "band_gap_eV": 0.0, "states_at_fermi_level_per_eV_per_atom": 0.67, "unenhanced_sommerfeld_coefficient_mJ_per_K2_per_mol_of_atoms": 1.58, "density_g_per_cm3": 8.17, "volume_Å3_per_atom": 15.25, "magnetic_order": "antiferromagnetic", "kind_of_order_is_decided_in_this_method": true, "net_moment_μB_per_formula_unit": 0.0, "dimensions_of_bonding": 3, "is_polar": false, "nearest_neighbours_Å": {"Ti–Pd": 2.73, "Pd–Al": 2.74}, "neighbours": {"Ti1": "8 Pd (4 at 2.76 and 4 at 2.77 Å) and 4 Ti (1 at 2.78 and 3 at 2.85 Å) [cuboctahedron]", "Ti2": "8 Pd (4 at 2.73 and 4 at 2.80 Å), 3 Ti (1 at 2.78 and 2 at 2.85 Å) and 1 Al at 2.86 Å [cuboctahedron]", "Pd1": "8 Ti at 2.77 Å and 4 Pd (2 at 2.84 and 2 at 2.85 Å) [cuboctahedron]", "Pd2": "8 Ti (4 at 2.73 and 4 at 2.76 Å) and 4 Pd (2 at 2.84 and 2 at 2.85 Å) [cuboctahedron]", "Pd3": "4 Al at 2.74 Å, 4 Pd (1 at 2.75, 1 at 2.84 and 2 at 2.85 Å) and 4 Ti at 2.80 Å [cuboctahedron]", "Al": "8 Pd at 2.74 Å, 2 Al at 2.85 Å and 2 Ti at 2.86 Å [cuboctahedron]"}, "lowest_mixture_of_other_formulas": [{"formula": "Pd2TiAl", "space_group": "Fm-3m", "share_of_atoms": 0.4, "formation_energy_eV_per_atom": -0.774, "structure_is_from": "the Materials Project"}, {"formula": "Ti2Pd3", "space_group": "Cmcm", "share_of_atoms": 0.375, "formation_energy_eV_per_atom": -0.616, "structure_is_from": "the Materials Project"}, {"formula": "Ti2Pd", "space_group": "I4/mmm", "share_of_atoms": 0.225, "formation_energy_eV_per_atom": -0.453, "structure_is_from": "the Materials Project"}], "energy_above_that_mixture_meV_per_atom": 43}, "notes_on_the_results": {"notes": ["The crystal's relaxation began in space group P4/mmm with 10 atoms in the primitive cell, and didn't keep that symmetry."]}, "run_times": {"relaxation_and_ground_state": ["The learned potential PET-MAD, first guess at the structure, which DFT may not use (10 atoms): 11 s on 4 vCPUs (Intel Xeon).", "r²SCAN single point, 8 runs (10 atoms): from 9 s (64 k-points, spin-polarised) to 36 s (576 k-points, spin-polarised) on 4 vCPUs, summing to 3.2 min.", "r²SCAN single point, 26 runs (20 atoms, spin-polarised): from 9 s to 40 s (both of those: 128 k-points, light settings) on 16 vCPUs (AMD EPYC), summing to 8.1 min.", "r²SCAN relaxation, 7 runs (spin-polarised): from 17 s (10 atoms, 256 k-points, 6 steps) to 67 s (20 atoms, 288 k-points, 4 steps) on 16 vCPUs (AMD EPYC), summing to 4.5 min.", "r²SCAN single point (10 atoms, 256 k-points, spin-polarised, light settings): 2.6 min on 4 vCPUs (AMD EPYC).", "r²SCAN single point with band energies (20 atoms, 288 k-points, bands at 152 k-points, spin-polarised): 56 s on 16 vCPUs (AMD EPYC).", "Together these used 4.0 vCPU-hours."]}}